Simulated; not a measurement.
{"formula": "Pd3Pb2S2", "space_group": "R-3m", "property": "band gap", "method": {"name": "HSE06, without phonons or spin–orbit coupling, but for the values that name the coupling", "program": "dft", "known_error": "In our tests HSE06 closed several narrow gaps, of up to 0.3 eV, and an optical one of 0.75 eV. A zero can also be false where the real crystal has a lower symmetry."}, "notes": ["The calculation keeps the crystal's symmetry, so it could miss a gap that needs orbitals or charges to order, or atoms to pair."], "caution": "The crystal's structure or ground state is in some doubt; see the notes after the results.", "values": {"band_gap_eV": 0.0, "band_gap_with_spin_orbit_eV": 0.0}, "structure": {"cell": {"a": 6.034, "c": 13.865}, "sites": [["Pd", "9d", 0.5, 0, 0.5], ["Pb", "3a", 0, 0, 0], ["Pb", "3b", 0, 0, 0.5], ["S", "6c", 0, 0, 0.2802]], "relaxed_in": "r²SCAN", "starting_structure": "a calculated one from the Open Quantum Materials Database"}, "ground_state": {"method": "r²SCAN", "program": "dft", "energy_above_hull_meV_per_atom": 9, "band_gap_eV": 0.0, "band_gap_with_spin_orbit_eV": 0.0, "magnetic_order": "none"}, "notes_on_the_results": {"notes": ["The valence and conduction bands overlap, by at least 0.18 eV.", "When HSE06 is made self-consistent with spin–orbit coupling, any gap is still under 0.05 eV.", "The remaining notes are on the crystal's structure and ground state.", "The crystal lies 9 meV per atom above another structure of this formula, one built by analogy with a form of Pd₃Pb₂Te₂, in space group Pmmn."]}, "run_times": {"this_property": ["HSE06 single point with band energies (7 atoms, 98 k-points, bands at 10 k-points): 84 s on 16 vCPUs (AMD EPYC).", "HSE06 single point (7 atoms, 98 k-points): 21 s on 16 vCPUs (AMD EPYC).", "HSE06+SOC single point with band energies (7 atoms, 98 k-points, bands at 3 k-points): 4.2 min on 16 vCPUs (AMD EPYC).", "Together these used 95 vCPU-minutes."]}}